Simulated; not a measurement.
{"formula": "GaAl3N4", "space_group": "Pm", "property": "surface energy and band edges", "of": {"face": "(1 0 0)", "terminations": ["GaAl, with 2 N at 0.63 Å beneath it as cut", "2 N, with 2 Al at 0.58 Å beneath it as cut"]}, "method": {"name": "r²SCAN on a slab", "program": "dft"}, "notes": ["The cut breaks 5.9 Al–N (1.90 Å) and 5.9 Ga–N (1.96 Å) bonds per nm², for the two new faces together.", "The slab's two sides differ, so its energy and stress are their means, and any pair of numbers is in the order of the terminations.", "The slab is bare and stoichiometric. A learned potential (PET-OMat) chose its cut.", "The remaining notes are on the crystal's structure and ground state.", "The gap in r²SCAN is typically 20 to 30% too narrow, by our tests."], "caution": "Some of these results are doubtful; see the notes after them.", "structure": {"cell": {"a": 5.038, "b": 3.125, "c": 5.411, "beta": 90.04}, "sites": [["Ga", "1a", 0, 0, 0], ["Al", "1a", 0.4985, 0, 0.3346], ["Al", "1b", 0.4988, 0.5, 0.8313], ["Al", "1b", 0.9992, 0.5, 0.4989], ["N", "1a", 0.3888, 0, 0.9999], ["N", "1a", 0.8761, 0, 0.3403], ["N", "1b", 0.3768, 0.5, 0.4991], ["N", "1b", 0.8741, 0.5, 0.8255]], "relaxed_in": "r²SCAN", "starting_structure": "a calculated one from the Materials Project", "slab": {"atoms": 32, "thickness_A": 20.2, "surface_cell": {"a": 3.13, "b": 5.41, "gamma": 90.0}}}, "values": {"mean_surface_energy_J_per_m2": null, "ionisation_energy_eV": null, "electron_affinity_eV": null}, "ground_state": {"method": "r²SCAN", "program": "dft", "energy_above_hull_meV_per_atom": 4, "magnetic_order": "none"}, "notes_on_the_results": {"notes": ["As cut, the slab has an electric field inside, from a polar cut or from charge that passes between its sides, and it wasn't relaxed. Another termination of this face needn't have one. Such a field tilts a slab's levels, and makes its energy depend on its thickness. So its figures are unreliable, and none is given as a value."], "on_the_method": {"known_error": "None applies, since it gives no value."}}, "run_times": {"this_property": ["The learned potential PET-OMat, first guess at the structure, which DFT may not use (8 atoms): 9 s on 4 vCPUs (Intel Xeon).", "The learned potential PET-OMat, screening and relaxations of candidate slabs, 4 runs (at most 128 atoms): from 37 s (1 face) to 3.8 min (13 faces) on 16 vCPUs (AMD EPYC), summing to 6.6 min.", "r²SCAN single point, 13 runs: from 5 s (8 atoms, 140 k-points) to 45 s (24 atoms, 28 k-points, cell with vacuum) on 4 vCPUs, summing to 5.0 min.", "r²SCAN single point, 6 runs: from 15 s (8 atoms, 2,340 k-points) to 50 s (32 atoms, 180 k-points, cell with vacuum) on 16 vCPUs (AMD EPYC), summing to 2.4 min.", "r²SCAN relaxation in a fixed cell, 2 runs (cell with vacuum): 17 s (24 atoms, 24 k-points, 5 steps) and 24 s (32 atoms, 12 k-points, 4 steps) on 4 vCPUs.", "r²SCAN relaxation in a fixed cell, 4 runs (cell with vacuum): from 9 s (32 atoms, 12 k-points, 5 steps) to 23 s (48 atoms, 12 k-points, 5 steps) on 16 vCPUs (AMD EPYC), summing to 74 s.", "r²SCAN single point with band energies, 3 runs (cell with vacuum): from 44 s (48 atoms, 16 k-points, bands at 29 k-points) to 59 s (32 atoms, 28 k-points, bands at 37 k-points) on 16 vCPUs, summing to 2.6 min.", "r²SCAN single point with band energies, 2 runs (8 atoms, bands at 1 k-point): 5 s (105 k-points) and 6 s (72 k-points) on 4 vCPUs (AMD EPYC).", "HSE06 single point with band energies (8 atoms, 72 k-points, bands at 2 k-points): 9 s on 16 vCPUs (AMD EPYC).", "HSE06 single point, 3 runs (cell with vacuum): from 49 s (24 atoms, 12 k-points) to 2.2 min (32 atoms, 9 k-points) on 16 vCPUs (AMD EPYC), summing to 5.2 min.", "Together these used 5.3 vCPU-hours.", "These runs were for 4 cuts of its faces together."]}}